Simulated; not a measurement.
{"formula": "VOCl", "space_group": "Pmmn", "property": "relaxed structure and ground state", "method": {"name": "revPBE", "program": "dft", "in_general": "The crystal is relaxed with density functional theory in a plane-wave PAW code, using revPBE, a GGA functional, with spin. DFT starts from a learned potential's guess (PET-MAD or PET-OMat) where that lies near the starting structure, and from the starting structure too where the guess goes far. A few collinear magnetic orders are tried wherever a moment survives, and the relaxation keeps the starting symmetry unless such an order lowers it. All this is at 0 K, for perfectly ordered crystals, without zero-point energy, spin–orbit coupling, a Hubbard U or long-range dispersion forces.", "caveats": ["The ground state's runs didn't search the filling of the open d or f shell, so a state of lower energy, perhaps with a gap, may have been missed."]}, "caution": "Some of these results are doubtful; see the notes after them.", "structure": {"origin_choice": 2, "cell": {"a": 3.377, "b": 3.8, "c": 10.21}, "sites": [["V", "2a", 0.25, 0.25, 0.0893], ["O", "2b", 0.25, 0.75, 0.0383], ["Cl", "2b", 0.25, 0.75, 0.7456]], "relaxed_in": "revPBE", "starting_structure": "a measured one from the Crystallography Open Database", "before_relaxation": {"space_group": "Pmmn", "origin_choice": 2, "cell": {"a": 3.3, "b": 3.78, "c": 7.91}, "sites": [["V", "2a", 0.25, 0.25, 0.1148], ["O", "2b", 0.25, 0.75, 0.0458], ["Cl", "2b", 0.25, 0.75, 0.6721]]}}, "values": {"volume_Å3_per_atom": 21.84, "density_g_per_cm3": 2.6, "formation_energy_eV_per_atom": -1.713, "band_gap_eV": 0.0, "magnetic_order": "ferromagnetic", "net_spin_moment_μB_per_formula_unit": 2.0, "largest_atomic_spin_moment_μB": 1.53}, "measured": ["Measured at an unlisted temperature: a = 3.300 Å, b = 3.780 Å and c = 7.910 Å (Haase and Brauer, Acta Crystallographica B 31, 2521, 1975; COD 2106692). The relaxed volume is 32.8% larger. In the measured cell, the relaxed fractional coordinates put every atom within 0.59 Å of its measured place."], "notes_on_the_results": {"notes": ["Relaxed VOCl: space group Pmmn, 6 atoms in the primitive cell, 21.84 Å³ per atom, 2.60 g/cm³", "Neighbours: V has 4 O (2 at 1.97 and 2 at 2.13 Å) and 2 Cl at 2.39 Å [VO₄Cl₂ octahedron, angles 81 to 105°]. O has 4 V (2 at 1.97 and 2 at 2.13 Å). Cl has 2 V at 2.39 Å (90° apart). The shortest V–V distance is 3.13 Å.", "The strongest bonds, judged by their lengths, form layers, and the shortest contact between those is Cl–Cl at 5.62 Å.", "DFT ends in this structure both from the starting structure and from a learned potential's guess.", "Formation energy: −1.713 eV per atom, from bcc V (space group Im-3m), O₂ molecules and Cl₂ molecules.", "Magnetism: undecided, since the lowest states are too close to rank with confidence. One has opposed spins and no net moment, and the results here are for another, which is ferromagnetic, with a net moment of 2.00 μB per formula unit (μ₀M = 0.356 T). The pairs that O bridges at over 140° are V–O–V at 3.80 Å (149°). The moments within atomic spheres, whose radii are about 0.4 of each atom's shortest bond and so grow with it, are V 1.53, O −0.03 μB.", "This is the lowest state found from 15 collinear starts. On the structure relaxed from parallel spins, rougher runs with fewer k-points give the states these energies in meV per V, by the share of V–V pairs that are opposed: parallel, 0; none at 3.13 Å, none at 3.80 Å and all at 8.76 Å, 0.0; 1/4 at 3.13 Å, none at 3.80 Å and 3/4 at 8.76 Å, +10.6; all at 3.13 Å, none at 3.80 Å and all at 8.76 Å, +15.2; half at 3.13 Å, all at 3.80 Å and half at 8.76 Å, +37. With the full k-points, and relaxed only where that promised a gain, the best other state lies 0.1 meV per V higher. The list leaves out further states, from +17.7 up.", "Band gap (revPBE): none, so it is a metal. The density of states at the Fermi level, averaged over about 0.1 eV, is 0.82 per eV per atom. Its spin polarisation is 100%, in favour of the majority spin. It is a half-metal: the minority spin has a gap of 3.93 eV, with the Fermi level 2.86 eV above the gap's lower edge."], "on_the_method": {"caveats": ["Its layers, chains or molecules are all but unbound in this functional, so its volume probably depends on where the relaxation stopped."]}}, "run_times": {"this_calculation": ["revPBE single point, 20 runs: from 3 s (6 atoms, 180 k-points, spin-polarised, light settings) to 19 s (12 atoms, 84 k-points, spin-polarised, light settings) on 4 vCPUs, summing to 3.0 min.", "revPBE single point, 2 runs (24 atoms, spin-polarised, light settings): 5 s (48 k-points) and 8 s (54 k-points) on 16 vCPUs.", "revPBE relaxation, 7 runs (spin-polarised): from 8 s (12 atoms, 336 k-points, 2 steps) to 95 s (24 atoms, 168 k-points, 8 steps) on 16 vCPUs, summing to 3.2 min.", "revPBE relaxation, 2 runs (6 atoms, spin-polarised): 16 s (144 k-points, 11 steps) and 24 s (120 k-points, 3 steps) on 4 vCPUs.", "revPBE single point with band energies (6 atoms, 672 k-points, bands at 307 k-points, spin-polarised): 7 s on 16 vCPUs (AMD EPYC).", "revPBE single point with band energies (6 atoms, 672 k-points, bands at 15 k-points, spin-polarised): 29 s on 4 vCPUs (Intel Xeon).", "Together these used 73 vCPU-minutes."]}}